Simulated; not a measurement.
{"formula": "La3BiO7", "space_group": "Cmcm", "property": "elastic stiffness", "method": {"name": "r²SCAN, from the stresses under strains of about 1% with the atoms relaxed, at 0 K", "program": "dft", "known_error": "In our tests of r²SCAN on semiconductors and insulators without moments, the bulk modulus was typically 6% from the measured one (167 crystals), and the shear modulus 4%, mostly too high (57)."}, "notes": ["The constants are the independent ones, in Voigt's notation, with x along a and y in the plane of a and b.", "The first three moduli are a polycrystal's, as Hill's means of Reuss's and Voigt's bounds, and they give the sound speeds and the Debye temperature. The hydrostatic bulk modulus is a single crystal's, in the limit of zero pressure. The minimum conductivity is Cahill's estimate of what vibrations alone would carry in the same solid fully disordered, at high temperature, and isn't the crystal's.", "An elastically stable crystal can still have unstable vibrations.", "The values leave out spin–orbit coupling.", "The remaining notes are on the crystal's structure and ground state.", "The gap in r²SCAN is typically 20 to 30% too narrow, by our tests."], "values": {"bulk_modulus_GPa": 120, "shear_modulus_GPa": 62.1, "young_modulus_GPa": 159, "poisson_ratio": 0.28, "elastically_stable": true, "elastic_constants_GPa": {"C11": 234, "C12": 88.0, "C13": 112, "C22": 166, "C23": 52.8, "C33": 213, "C44": 50.4, "C55": 81.6, "C66": 66.1}, "density_g_per_cm3": 7.09, "hydrostatic_bulk_modulus_GPa": 116, "bulk_modulus_bounds_GPa": [116, 124], "shear_modulus_bounds_GPa": [60.7, 63.6], "universal_anisotropy_index": 0.32, "bulk_over_shear_modulus": 1.94, "young_moduli_along_x_y_z_GPa": [151, 132, 158], "linear_compressibilities_along_x_y_z_per_TPa": [1.17, 4.45, 2.97], "longitudinal_sound_speed_km_per_s": 5.35, "transverse_sound_speed_km_per_s": 2.96, "mean_sound_speed_km_per_s": 3.3, "debye_temperature_K": 392, "minimum_lattice_thermal_conductivity_W_per_m_K": 1.0}, "structure": {"cell": {"a": 11.244, "b": 7.741, "c": 7.941}, "sites": [["La", "4a", 0, 0, 0], ["La", "8g", 0.229, 0.2903, 0.25], ["Bi", "4b", 0, 0.5, 0], ["O", "4c", 0, 0.4086, 0.25], ["O", "8g", 0.1312, 0.021, 0.25], ["O", "16h", 0.1284, 0.3075, 0.535]], "relaxed_in": "r²SCAN", "starting_structure": "a guess, made by putting other elements into another crystal's structure, and relaxing or resizing it with learned potentials"}, "ground_state": {"method": "r²SCAN", "program": "dft", "energy_above_hull_meV_per_atom": 10, "magnetic_order": "none"}, "notes_on_the_results": {"notes": ["The remaining notes are on the crystal's structure and ground state.", "The crystal lies 10 meV per atom above another structure of this formula, one from Alexandria in space group Cmcm too but with its atoms arranged differently."]}, "run_times": {"this_property": ["r²SCAN relaxation in a fixed cell for the elastic constants, 7 runs (22 atoms, 60 k-points): from 16 s (4 steps) to 28 s (5 steps) on 16 vCPUs (AMD EPYC), summing to 2.5 min."]}}